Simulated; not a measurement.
{"material": "amorphous SiO₂/largely crystalline HfO₂ with an oxide layer of 75% Sc and 25% Ag", "family": "dipole layers between amorphous silica and largely crystalline hafnia", "design": {"dopant": "Sc", "codopant": "Ag", "share": 25}, "added_cations_1e14_per_cm2": {"Ag": 1.81, "Sc": 5.44}, "method": "Learned potentials made this structure. NEP89 quenched the two films, and PET-MAD relaxed them, and then, with every mass set to 25 u, melted the middle of the stack at 5000 K, held it at 3200 K for 4.5 ps, cooled it to 1400 K in 9 ps and then to 100 K, and relaxed it. r²SCAN at 500 eV (PAW, Γ point, dipole correction) then relaxed it for up to 12 steps, towards 0.12 eV/Å. Atoms tagged 0 stayed where the potentials put them, and those tagged 2 moved as one body. The undoped stacks' and crystalline oxides' values were calculated beforehand in the DFT code, with the same PAW files. A threshold shift is the vacuum step of a blank, which is the same stack with a layer of HfO₂, less this stack's.", "check_against_measurements": "This method missed its check: for six elements, differences between mean shifts were 0.32 V off, where 0.25 was allowed and predicting no change gives 0.44. That supports a large change's direction, and not its size. The other quantities are unchecked. No measured shift was compared for Ag. Measured with Sc alone, in other stacks: −0.05 V for a whole film of its oxide, with fixed charge taken out (Adachi et al., ECS Transactions 11(4), 157, 2007).", "limits": "There is no silicon channel, gate metal or fixed charge, and the layer was put at the interface by hand. The potentials have no explicit long-range electrostatics. PET-MAD's energies favour large dipoles more than r²SCAN's do, so it probably exaggerates differences between layers. The slab's free faces can set its gap. The melt's height is fixed by an assumed volume for each oxide, which the added thickness mostly repeats.", "note": "This is one small glass. Its step scatters from glass to glass by 0.6 to 1.2 V, depending on the layer, so only the mean of many is a prediction. A state's shares are as the DFT code divides it among the atoms, and another division would give other shares.", "zero_of_the_shifts": "The blank only adds HfO₂ to HfO₂, which should shift nothing, yet its vacuum step lies 0.26 ± 0.05 V from that of the stack with no layer, for an unknown cause. So the zero of these shifts is unsure by about that much, and those from the blank were mostly more negative than the measured ones.", "threshold_shift_of_all_cells_V": {"mean": -0.388, "standard_error": 0.074, "cells": 125, "mean_from_the_stack_with_no_layer": -0.122}, "r2SCAN": {"vacuum_step_hafnia_less_silica_eV": -0.935, "slab_gap_eV": 3.68, "highest_filled_state_shares": {"Si": 0.0, "O": 0.46, "Hf": 0.03, "Sc": 0.0, "Ag": 0.5}, "lowest_empty_state_shares": {"Si": 0.01, "O": 0.4, "Hf": 0.19, "Sc": 0.22, "Ag": 0.18}, "threshold_shift_V": -0.609, "largest_force_left_eV_per_angstrom": 0.084, "dopants": {"Ag": {"effective_coordination_number": 5.37, "oxygen_bond_angstrom": 2.484, "share_of_its_oxygens_on_Si": 0.46, "share_of_its_oxygens_on_Hf": 0.62}, "Sc": {"effective_coordination_number": 4.47, "oxygen_bond_angstrom": 2.066, "share_of_its_oxygens_on_Si": 0.35, "share_of_its_oxygens_on_Hf": 0.74}}, "Si_O_Si_bridges": 42, "oxygens_on_one_Si": 12, "O_O_bonds": 0}, "structure_from_the_learned_potentials": {"cell_angstrom": [10.5, 10.5, 29.0], "elements": "Si O Si Si Si O O O O Si O O Si O O O O O Si O O Si O O Si Si O Si O Si O O O O Si O O Si O Si O O O Si Si O Si Si Si O Si O O O Si O O O O O O O O Si O O O O O Si O O Hf O Hf O O O O O O Hf O O O Hf Hf O Hf O O Hf Hf Hf O O Hf O Hf O O Hf Hf Hf O Hf O O O Hf O O Hf Hf Hf O O O O O O Hf O O Hf O O O O O O O O O O Hf O O Hf Hf O O O O O O Sc O O Sc Sc O O O O Sc Ag Sc O O Ag Sc", "tags": "000010011100010000011100110110011101101110000110110000111001101111001000221212122212212122222111211121122122221122122121122111222221111112111111111111111111111111", "positions_angstrom": [[8.664, 9.329, 6.431], [10.185, 8.838, 6.37], [7.684, 6.596, 6.284], [7.259, 2.282, 8.71], [8.797, 8.715, 11.37], [2.057, 10.131, 6.352], [5.978, 1.662, 7.916], [2.558, 5.032, 11.173], [3.761, 7.243, 12.069], [2.889, 2.4, 9.238], [9.453, 3.037, 5.437], [3.985, 9.291, 7.827], [4.941, 5.082, 6.457], [10.1, 8.624, 10.425], [10.035, 4.465, 7.686], [1.264, 8.725, 8.416], [8.048, 9.364, 7.951], [1.68, 3.224, 8.483], [7.469, 8.053, 8.75], [3.593, 9.56, 13.043], [3.604, 7.182, 9.554], [1.254, 1.499, 11.412], [6.226, 5.941, 5.941], [8.746, 0.332, 5.82], [5.34, 4.38, 9.338], [3.702, 6.17, 10.841], [8.416, 2.32, 7.594], [7.46, 1.104, 11.676], [4.275, 3.178, 9.387], [5.539, 1.998, 6.37], [4.389, 0.881, 6.1], [0.382, 5.293, 12.736], [8.435, 10.279, 11.83], [7.603, 1.535, 10.105], [3.386, 0.126, 7.141], [0.674, 0.481, 10.23], [0.32, 5.103, 10.029], [2.026, 5.938, 6.304], [7.38, 1.925, 15.462], [3.524, 8.82, 11.627], [6.83, 3.791, 9.199], [6.88, 1.986, 5.447], [7.811, 8.13, 5.682], [4.512, 8.522, 9.128], [0.859, 4.606, 8.6], [8.061, 2.164, 12.784], [8.554, 2.209, 14.355], [1.22, 8.806, 6.794], [0.953, 4.599, 11.426], [5.074, 5.283, 10.672], [9.922, 4.499, 6.057], [8.8, 5.603, 5.662], [1.813, 5.718, 7.905], [5.887, 7.891, 8.61], [3.44, 5.878, 15.251], [0.594, 3.0, 11.477], [4.097, 9.766, 15.613], [4.932, 5.23, 8.06], [3.539, 5.602, 5.839], [2.074, 8.973, 10.966], [9.555, 0.908, 14.572], [0.9, 5.006, 5.541], [4.6, 9.348, 10.519], [0.918, 9.367, 9.914], [7.687, 8.114, 10.346], [8.895, 8.076, 12.823], [4.967, 3.49, 6.146], [1.839, 7.519, 6.051], [1.351, 0.895, 12.883], [8.409, 1.913, 6.023], [7.998, 6.759, 7.898], [3.024, 1.074, 8.385], [6.265, 5.256, 22.037], [7.377, 3.506, 21.747], [5.114, 10.371, 19.314], [10.098, 0.003, 21.549], [4.473, 8.561, 18.192], [7.707, 1.757, 23.561], [2.445, 1.596, 16.368], [4.898, 1.753, 23.513], [10.097, 3.499, 21.545], [3.601, 0.003, 23.136], [4.136, 4.705, 14.406], [2.128, 0.002, 21.744], [7.378, 0.008, 21.747], [10.382, 8.065, 16.471], [1.013, 1.753, 22.026], [5.212, 3.029, 17.322], [1.015, 8.753, 22.029], [2.456, 8.754, 23.558], [2.456, 1.756, 23.552], [8.853, 3.503, 23.134], [1.015, 5.252, 22.027], [4.919, 3.662, 19.343], [1.092, 9.27, 15.317], [5.991, 0.748, 12.167], [6.266, 8.757, 22.035], [3.031, 4.971, 16.567], [10.352, 7.062, 19.486], [6.502, 9.503, 14.668], [4.849, 0.006, 21.553], [2.05, 5.033, 18.37], [5.638, 8.752, 16.405], [8.852, 0.005, 23.136], [7.709, 5.254, 23.563], [1.866, 1.654, 18.305], [10.15, 1.754, 23.505], [4.899, 5.255, 23.512], [2.127, 7.003, 21.745], [6.262, 1.756, 22.036], [1.995, 6.497, 14.76], [0.653, 3.512, 17.921], [3.601, 7.002, 23.137], [3.599, 3.503, 23.136], [9.932, 10.406, 19.313], [10.096, 7.002, 21.545], [4.899, 8.753, 23.508], [6.195, 8.743, 19.985], [2.456, 5.253, 23.558], [8.602, 1.371, 18.73], [3.005, 3.261, 18.984], [8.855, 7.004, 23.137], [7.709, 8.76, 23.562], [0.578, 0.123, 17.745], [3.67, 3.076, 15.697], [0.925, 5.329, 19.982], [4.848, 7.004, 21.552], [10.151, 5.251, 23.502], [4.848, 3.503, 21.553], [2.128, 3.505, 21.74], [10.151, 8.748, 23.505], [1.146, 6.886, 17.875], [0.758, 8.848, 20.0], [9.434, 8.485, 18.301], [4.449, 2.002, 14.311], [7.043, 1.937, 17.429], [6.211, 5.168, 19.866], [7.377, 7.007, 21.752], [0.358, 4.852, 14.646], [5.399, 6.99, 19.229], [8.697, 8.594, 15.76], [5.905, 1.824, 19.68], [0.537, 1.654, 19.882], [3.872, 5.659, 19.046], [3.296, 0.486, 19.03], [9.301, 3.607, 14.639], [8.441, 9.521, 14.125], [1.617, 3.314, 14.764], [6.19, 10.484, 17.54], [1.072, 1.153, 14.803], [5.086, 0.215, 13.869], [2.715, 1.919, 10.79], [9.818, 6.098, 16.008], [4.32, 7.22, 15.516], [9.034, 5.624, 18.972], [2.839, 8.55, 14.696], [2.314, 9.019, 17.856], [9.598, 3.4, 19.171], [8.005, 3.692, 17.712], [6.498, 6.954, 17.484], [4.196, 3.193, 12.373], [8.135, 5.641, 17.283]]}, "structure_after_r2SCAN": {"cell_angstrom": [10.5, 10.5, 29.0], "elements": "Si O Si Si Si O O O O Si O O Si O O O O O Si O O Si O O Si Si O Si O Si O O O O Si O O Si O Si O O O Si Si O Si Si Si O Si O O O Si O O O O O O O O Si O O O O O Si O O Hf O Hf O O O O O O Hf O O O Hf Hf O Hf O O Hf Hf Hf O O Hf O Hf O O Hf Hf Hf O Hf O O O Hf O O Hf Hf Hf O O O O O O Hf O O Hf O O O O O O O O O O Hf O O Hf Hf O O O O O O Sc O O Sc Sc O O O O Sc Ag Sc O O Ag Sc", "tags": "000010011100010000011100110110011101101110000110110000111001101111001000221212122212212122222111211121122122221122122121122111222221111112111111111111111111111111", "positions_angstrom": [[8.664, 9.329, 6.431], [10.185, 8.838, 6.37], [7.684, 6.596, 6.284], [7.259, 2.282, 8.71], [8.795, 8.705, 11.343], [2.057, 10.131, 6.352], [5.978, 1.662, 7.916], [2.561, 5.042, 11.122], [3.776, 7.25, 12.048], [2.893, 2.402, 9.234], [9.453, 3.037, 5.437], [3.985, 9.291, 7.827], [4.941, 5.082, 6.457], [10.057, 8.67, 10.35], [10.035, 4.465, 7.686], [1.264, 8.725, 8.416], [8.048, 9.364, 7.951], [1.68, 3.224, 8.483], [7.469, 8.053, 8.75], [3.591, 9.596, 12.985], [3.609, 7.18, 9.536], [1.295, 1.509, 11.4], [6.226, 5.941, 5.941], [8.746, 0.332, 5.82], [5.342, 4.383, 9.336], [3.705, 6.172, 10.827], [8.416, 2.32, 7.594], [7.471, 1.118, 11.621], [4.276, 3.186, 9.36], [5.539, 1.998, 6.37], [4.389, 0.881, 6.1], [0.402, 5.312, 12.695], [8.381, 10.252, 11.812], [7.682, 1.513, 10.055], [3.386, 0.126, 7.141], [0.707, 0.489, 10.223], [0.301, 5.099, 10.017], [2.026, 5.938, 6.304], [7.437, 1.959, 15.353], [3.495, 8.815, 11.601], [6.828, 3.782, 9.215], [6.88, 1.986, 5.447], [7.811, 8.13, 5.682], [4.512, 8.522, 9.128], [0.859, 4.606, 8.6], [8.114, 2.167, 12.704], [8.616, 2.231, 14.267], [1.22, 8.806, 6.794], [0.968, 4.602, 11.399], [5.084, 5.287, 10.668], [9.922, 4.499, 6.057], [8.8, 5.603, 5.662], [1.813, 5.718, 7.905], [5.887, 7.891, 8.61], [3.566, 5.926, 15.046], [0.628, 3.004, 11.455], [4.207, 9.798, 15.502], [4.932, 5.23, 8.06], [3.539, 5.602, 5.839], [2.03, 8.913, 10.969], [9.608, 0.929, 14.49], [0.9, 5.006, 5.541], [4.562, 9.37, 10.5], [0.913, 9.375, 9.903], [7.674, 8.084, 10.348], [8.978, 8.076, 12.789], [4.967, 3.49, 6.146], [1.839, 7.519, 6.051], [1.403, 0.902, 12.863], [8.409, 1.913, 6.023], [7.998, 6.759, 7.898], [3.024, 1.074, 8.385], [6.409, 5.333, 21.829], [7.521, 3.583, 21.539], [5.237, 10.422, 19.113], [10.242, 0.08, 21.341], [4.599, 8.607, 18.008], [7.851, 1.834, 23.353], [2.618, 1.625, 16.209], [5.042, 1.83, 23.305], [10.241, 3.576, 21.337], [3.745, 0.08, 22.928], [4.223, 4.744, 14.187], [2.272, 0.079, 21.536], [7.522, 0.085, 21.539], [10.406, 8.116, 16.316], [1.157, 1.83, 21.818], [5.334, 3.119, 17.154], [1.159, 8.83, 21.821], [2.6, 8.831, 23.35], [2.6, 1.833, 23.344], [8.997, 3.58, 22.926], [1.159, 5.329, 21.819], [5.03, 3.751, 19.157], [1.105, 9.304, 15.177], [5.963, 0.851, 12.028], [6.41, 8.834, 21.827], [3.208, 5.045, 16.396], [10.466, 7.129, 19.295], [6.566, 9.552, 14.462], [4.993, 0.083, 21.345], [2.178, 5.108, 18.168], [5.8, 8.774, 16.224], [8.996, 0.082, 22.928], [7.853, 5.331, 23.355], [2.01, 1.725, 18.125], [10.294, 1.831, 23.297], [5.043, 5.332, 23.304], [2.271, 7.08, 21.537], [6.406, 1.833, 21.828], [2.093, 6.533, 14.634], [0.775, 3.6, 17.691], [3.745, 7.079, 22.929], [3.743, 3.58, 22.928], [10.065, 10.494, 19.115], [10.24, 7.079, 21.337], [5.043, 8.83, 23.3], [6.334, 8.811, 19.784], [2.6, 5.33, 23.35], [8.717, 1.422, 18.585], [3.12, 3.34, 18.782], [8.999, 7.08, 22.929], [7.853, 8.836, 23.354], [0.661, 0.271, 17.51], [3.794, 3.135, 15.541], [1.06, 5.415, 19.775], [4.992, 7.081, 21.344], [10.295, 5.328, 23.294], [4.992, 3.58, 21.345], [2.272, 3.582, 21.532], [10.295, 8.826, 23.297], [1.22, 6.947, 17.643], [0.918, 8.918, 19.787], [9.542, 8.588, 18.16], [4.604, 2.068, 14.194], [7.138, 1.988, 17.324], [6.348, 5.238, 19.658], [7.521, 7.084, 21.544], [0.439, 4.861, 14.588], [5.511, 7.056, 19.054], [8.659, 8.606, 15.696], [6.033, 1.892, 19.456], [0.679, 1.744, 19.687], [3.981, 5.724, 18.894], [3.415, 0.537, 18.85], [9.387, 3.614, 14.551], [8.515, 9.566, 14.046], [1.704, 3.339, 14.667], [6.32, 10.527, 17.353], [1.125, 1.163, 14.781], [5.114, 0.25, 13.757], [2.753, 1.915, 10.781], [9.861, 6.146, 15.868], [4.462, 7.257, 15.31], [9.161, 5.694, 18.776], [2.904, 8.591, 14.647], [2.408, 9.034, 17.762], [9.739, 3.483, 18.974], [8.146, 3.727, 17.56], [6.602, 6.994, 17.308], [4.426, 3.21, 12.224], [8.204, 5.665, 17.104]]}, "run_times": ["melt and quench of 2 cells with the learned potential PET-MAD, 64 runs (162 atoms): 1,986 to 4,595 s each on 4 vCPUs (AMD EPYC, Intel Xeon).", "r²SCAN relaxation, 125 runs (162 atoms): 136 to 668 s each on 16 vCPUs (AMD EPYC, Intel Xeon).", "HSE06 single point, 4 runs (162 atoms): 524 to 683 s each on 16 vCPUs (AMD EPYC)."]}